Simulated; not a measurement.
{"formula": "Fe7C3", "space_group": "Pnma", "property": "the elastic constants, and the bulk, shear and Young's moduli", "method": {"name": "small strains, starting from the crystal as relaxed in r²SCAN", "program": "VASP 6.6.1", "run_in": "r²SCAN", "as_run": ["VASP strained the relaxed crystal, in r²SCAN."], "in_general": "The cell is strained slightly along each independent direction, its atoms are relaxed, and the elastic constants are read from the stresses, in the ground state's own method and magnetic order. The moduli are Hill's means for a dense polycrystal at 0 K. They say how a perfect crystal gives at first, and nothing of when it yields or breaks. Our DFT code, VASP or ABINIT gives the forces and stresses, and our own scripts fit the constants to them. Outside our DFT code they also relax the atoms, and they correct VASP's stress for its cutoff."}, "notes": ["VASP strained the relaxed crystal, in r²SCAN."], "structure": {"cell": {"a": 4.499, "b": 6.854, "c": 11.805}, "sites": [["Fe", "4c", 0.0766, 0.25, 0.1272], ["Fe", "4c", 0.253, 0.25, 0.9163], ["Fe", "4c", 0.2547, 0.25, 0.704], ["Fe", "8d", 0.0722, 0.0659, 0.3109], ["Fe", "8d", 0.2497, 0.5657, 0.0204], ["C", "4c", 0.4718, 0.25, 0.0633], ["C", "8d", 0.0304, 0.0273, 0.8449]], "relaxed_in": "r²SCAN", "starting_structure": "a calculated one from the Materials Project"}, "values": {"bulk_modulus_in_GPa": null, "shear_modulus_in_GPa": null, "Young's_modulus_in_GPa": null}, "notes_on_the_results": {"notes": ["Stiffness: no result. A strained cell's calculation didn't finish."]}, "run_times": {"this_calculation": ["The learned potential PET-OMat, finite-difference Hessian to precondition DFT's relaxation (40 atoms): 19 s on 4 vCPUs (AMD EPYC).", "VASP, r²SCAN relaxation in a fixed cell for the elastic constants, unfinished (40 atoms, 308 k-points, spin-polarised): 5.0 h on 32 vCPUs (AMD EPYC).", "Together these used 160 vCPU-hours."]}}